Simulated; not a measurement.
{"formula": "Eu7Au3", "space_group": "P6_3mc", "property": "Bader charges", "method": {"name": "r²SCAN, with Bader's analysis of the density", "program": "our DFT code", "known_error": "In our tests on over 100 crystals, our DFT code's and VASP's mean charges of an element differed by 0.01 e in the median, and by about 0.3 e at most, in perchlorates, where our DFT code's match a calculation with all the electrons."}, "notes": ["Sites are numbered by element in the order of the structure's list, and are given only where an element's atoms differ by 0.05 e or more.", "A Bader charge is not an oxidation state: in a salt it's usually smaller, and in an alloy it also counts how the atoms share the space.", "Our own script averages the atoms' charges, and gives any maximum of the density on a bond between two like atoms of a non-metal or metalloid to those atoms.", "Electrons between the atoms, as in an electride, count as an atom's unless the density has a maximum there.", "The values leave out spin–orbit coupling.", "The remaining notes are on the crystal's structure and ground state.", "r²SCAN puts Eu's filled 4f levels too high, which narrows the gap of a compound of divalent Eu or closes it, and its volume can be 5% too small.", "r²SCAN can choose the wrong magnetic order in a metal."], "structure": {"cell": {"a": 10.638, "c": 6.727}, "sites": [["Eu", "2b", "1/3", "2/3", 0], ["Eu", "6c", 0.1264, 0.8736, 0.2036], ["Eu", "6c", 0.4613, 0.5387, 0.4989], ["Au", "6c", 0.1894, 0.8106, 0.7691]], "relaxed_in": "r²SCAN", "starting_structure": "a calculated one from the Materials Project"}, "values": {"mean_charges_e": {"Eu": 0.83, "Au": -1.93}, "charges_of_unlike_sites_e": {"Eu1": 0.82, "Eu2": 0.92, "Eu3": 0.74}, "mean_basin_volumes_Å3": {"Eu": 29.5, "Au": 41.0}}, "ground_state": {"method": "r²SCAN", "program": "our DFT code", "energy_above_hull_meV_per_atom": 7, "magnetic_order": "ferromagnetic"}, "run_times": {"this_property": ["Our DFT code, r²SCAN single point with Bader charges (20 atoms, 288 k-points, spin-polarised): 7.4 min on 16 vCPUs (AMD EPYC)."]}}